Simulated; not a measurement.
{"formula": "Ba2CaIrO6", "space_group": "Fm-3m", "property": "relaxed structure and formation energy", "method": {"name": "r²SCAN", "program": "dft", "known_error": "On oxides and halides in our tests, it missed measured formation enthalpies by 0.07 eV per atom and volumes by 1% on average. Its competing phases and elements may have used one too. Put on one zero, their energies agreed within 0.13 meV per atom in nine of ten, but about one magnetic run in fifty ended in another state."}, "notes": ["A learned potential took the relaxation's first steps, and DFT finished it. No distortion of lower symmetry was looked for, except any that an order of spins or orbitals brings, so the crystal may be unstable against one.", "The values with spin–orbit coupling rest on a further run, with no atom moved and the spins started along c. All the others leave it out.", "The hull is built from a list of measured and predicted phases of these elements, in the same method. Most of those were relaxed by a learned potential and then loosely by DFT, which in a few left the potential's cell as it was.", "In our tests the cohesive energies of 22 transition metals missed by 0.4 eV per atom on average, and a compound carries its elements' errors in proportion.", "The formation energy is relative to bcc Ba, fcc Ca, fcc Ir and O₂ molecules.", "Our list of phases has no other structure of this formula, so none was compared.", "Its gap is called direct or indirect in the zone of the magnetic cell, which is twice as large as the crystal's primitive cell and folds its bands.", "The magnetic orders were compared without spin–orbit coupling, which is strong on Ir, and can change which is lowest.", "r²SCAN can choose the wrong magnetic order, or give one to a crystal that really has none."], "caution": "Some of these results are doubtful; see the notes after them.", "values": {"formation_energy_eV_per_atom": -2.393, "energy_above_hull_meV_per_atom": 0, "cohesive_energy_eV_per_atom": 5.43, "band_gap_eV": 0.53, "gap_is_direct": false, "least_direct_gap_eV": 0.69, "density_g_per_cm3": 6.83, "volume_Å3_per_atom": 14.66, "magnetic_order": "antiferromagnetic", "kind_of_order_is_decided_in_this_method": true, "net_moment_μB_per_formula_unit": 0.0, "formation_energy_with_spin_orbit_eV_per_atom": -2.401, "band_gap_with_spin_orbit_eV": 0.58, "dimensions_of_bonding": 3, "is_polar": false, "nearest_neighbours_Å": {"Ir–O": 1.93, "Ca–O": 2.26, "Ba–O": 2.96}, "neighbours": {"Ba": "12 O at 2.96 Å [BaO₁₂ cuboctahedron]", "Ca": "6 O at 2.26 Å [CaO₆ octahedron]", "Ir": "6 O at 1.93 Å [IrO₆ octahedron]", "O": "1 Ir at 1.93 Å, 1 Ca at 2.26 Å and 4 Ba at 2.96 Å"}, "shortest_distances_of_other_pairs_Å": {"Ba–Ca": 3.62, "Ba–Ir": 3.62}, "lowest_mixture_of_other_formulas": [{"formula": "Ba2IrO5", "space_group": "Pnma", "share_of_atoms": 0.8, "formation_energy_eV_per_atom": -2.066, "structure_is_from": "Alexandria"}, {"formula": "CaO", "space_group": "Fm-3m", "share_of_atoms": 0.2, "formation_energy_eV_per_atom": -3.219, "structure_is_from": "the Materials Project"}], "energy_above_that_mixture_meV_per_atom": -96}, "measured": ["Measured at 298 K: a = 8.364 Å (Jung et al., European Journal of Solid State and Inorganic Chemistry 30, 1025, 1993; COD 4030606). The relaxed volume is 0.2% larger. In the measured cell, the relaxed fractional coordinates put every atom within 0.02 Å of its measured place.", "Measured: volume 14.63 Å³/atom (298 K, diffraction)."], "structure": {"cell": {"a": 8.37}, "sites": [["Ba", "8c", 0.25, 0.25, 0.25], ["Ca", "4a", 0, 0, 0], ["Ir", "4b", 0.5, 0.5, 0.5], ["O", "24e", 0.2698, 0, 0]], "relaxed_in": "r²SCAN", "before_relaxation": {"source": "a measured one from the Crystallography Open Database", "space_group": "Fm-3m", "cell": {"a": 8.364}, "sites": [["Ba", "8c", 0.25, 0.25, 0.25], ["Ca", "4a", 0, 0, 0], ["Ir", "4b", 0.5, 0.5, 0.5], ["O", "24e", 0.2674, 0, 0]]}}, "notes_on_the_results": {"notes": ["Through its 12 O, Ba shares faces with 6 Ba, 4 Ca and 4 Ir, and corners with 12 Ba. Through its 6 O, Ca shares faces with 8 Ba, and corners with 6 Ir. Through its 6 O, Ir shares faces with 8 Ba, and corners with 6 Ca.", "The relaxed crystal is itself among the listed phases, one from the Materials Project, and the Materials Project or the COD lists a sample in its space group.", "Without a U, the gap in r²SCAN of a compound with moments on an open d shell can be several times too narrow."]}, "run_times": {"relaxation_and_ground_state": ["r²SCAN single point, 9 runs: from 4 s (10 atoms, 5×5×5 k-mesh, light settings) to 12 s (10 atoms, 8×8×8 k-mesh, spin-polarised) on 4 vCPUs, summing to 76 s.", "r²SCAN single point (20 atoms, 150 k-points, spin-polarised): 11 s on 16 vCPUs (AMD EPYC).", "r²SCAN relaxation (10 atoms, 5×5×5 k-mesh, spin-polarised, 5 steps): 11 s on 4 vCPUs (Intel Xeon).", "r²SCAN single point with band energies (20 atoms, 150 k-points, bands at 68 k-points, spin-polarised): 3 s on one H100 GPU.", "r²SCAN single point with band energies, 2 runs (20 atoms, spin-polarised): 12 s (36 k-points, bands at 11 k-points) and 27 s (150 k-points, bands at 12 k-points) on 4 vCPUs.", "r²SCAN+SOC single point with band energies (20 atoms, 36 k-points, bands at 11 k-points): 96 s on 4 vCPUs (AMD EPYC 9R05).", "Together these used 18 vCPU-minutes and 3 s of an H100."]}}